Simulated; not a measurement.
{"formula": "Sr2InNpS6", "space_group": "P2_1/c", "property": "magnetic ground state among collinear orders", "method": {"name": "r²SCAN+rVV10", "program": "dft", "known_error": "On compounds of Ce, Yb and the actinides in our tests, it told rightly whether a magnet has a net moment or is an antiferromagnet in 29 of 41, and gave moments to 30 of 43 that have no magnetic order."}, "notes": ["The moments are spins alone, and a site's is that within a sphere whose radius is about 0.4 of its atom's shortest bond.", "A label such as S1 counts that element's sites, in the structure's order.", "The values with spin–orbit coupling rest on a further run, with no atom moved and the spins started along c. All the others leave it out. A small change in an actinide's spin doesn't show that the coupling matters little.", "A partly filled 5f shell has several states in r²SCAN, and a calculation can end in one that is up to 0.1 eV per atom above the lowest, with another gap and another ranking of the magnetic orders.", "The moments on neptunium are the spins alone, without the orbital moment, which opposes the spin and is usually as large or larger. The real moments on neptunium, and their order, may be quite different, or they may vanish.", "r²SCAN puts the filled 5f levels of neptunium too high and the empty ones too low, so the real gap may be much wider than r²SCAN's.", "With spin–orbit coupling a gap in r²SCAN+rVV10 is usually too narrow, so it needn't be nearer the real one than the gap without."], "caution": "Some of these results are doubtful; see the notes after them.", "values": {"magnetic_order": "ferromagnetic", "kind_of_order_is_decided_in_this_method": true, "net_moment_μB_per_formula_unit": 2.0, "magnetisation_T": 0.095, "site_moments_μB": {"Np": 2.33, "S1": -0.08, "S2": -0.07, "S3": -0.08}, "with_spin_orbit": {"sizes_of_spin_moments_μB": {"Np": 2.14}, "net_spin_moment_μB_per_formula_unit": 1.9}, "without_it_on_the_same_k_points": {"sizes_of_spin_moments_μB": {"Np": 2.33}, "net_spin_moment_μB_per_formula_unit": 2.0}, "list_of_orders": [{"order": "parallel spins", "energy_meV_per_magnetic_atom": 0}, {"order": "spins opposed in half of the Np–Np pairs at 6.77 Å, none at 6.98 Å and none at 7.30 Å", "energy_meV_per_magnetic_atom": 3.3}, {"order": "spins opposed in all of the Np–Np pairs at 6.77 Å, none at 6.98 Å and none at 7.30 Å", "energy_meV_per_magnetic_atom": 5.9}, {"order": "spins opposed in all of the Np–Np pairs at 6.77 Å, half at 6.98 Å and none at 7.30 Å", "energy_meV_per_magnetic_atom": 7.9}]}, "structure": {"cell": {"a": 6.773, "b": 7.304, "c": 11.894, "beta": 123.8}, "sites": [["Sr", "4e", 0.2174, 0.0854, 0.747], ["In", "2a", 0, 0, 0], ["Np", "2d", 0.5, 0, 0.5], ["S", "4e", 0.1359, 0.1913, 0.4465], ["S", "4e", 0.2614, 0.6943, 0.446], ["S", "4e", 0.3585, 0.0277, 0.2492]], "relaxed_in": "r²SCAN+rVV10", "starting_structure": "a calculated one from the Alexandria database"}, "ground_state": {"method": "r²SCAN+rVV10", "program": "dft", "energy_above_hull_meV_per_atom": 77}, "notes_on_the_results": {"notes": ["By their coarse meshes of k-points, the list's energies can be several meV off.", "This is the lowest state found from ten collinear starts. The list's distances and energies, per Np, are from rougher runs with fewer k-points, on the structure relaxed from parallel spins. With the full k-points, and relaxed only where that promised a gain, the best other state of short period (spins opposed in all of the pairs at 6.77 Å, none at 6.98 Å and none at 7.30 Å) lies 6.0 meV per Np higher. An order that turns over less often, as with two layers up and two down, or unevenly, as with one spin in four, lies closer to parallel spins, at +3.4 meV per Np with the full k-points, but isn't counted as the best other state. The list leaves out further states, from +8.6 up."]}}